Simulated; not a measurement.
{"formula": "Li2PdGa", "space_group": "F-43m", "property": "orbital make-up of the electronic states", "method": {"name": "r²SCAN, with Löwdin's projections of the states", "program": "our DFT code", "known_error": "In our tests on 61 crystals, our DFT code and VASP agreed within 0.05 eV on a centre and 1 point on a share nine times in ten, but another choice of orbitals often changes a share by 10 to 60% of itself, and typically moves a centre by 0.1 eV, or by 0.3 for an early metal's d and 0.7 for a metal's p."}, "notes": ["Our DFT code projects the states on free atoms' orbitals, made orthogonal by Löwdin's method, and our own script averages over energy, so counts and shares are approximate.", "A shell's centre is the mean energy of the middle 80% of its filled states, over all its element's atoms, and its marks are the means around their 10% and 90% points. Its count includes its share of the bonds, so a formally empty shell has one too.", "Energies are from the Fermi level, and states are counted down to −12 eV, or −17 for Ga 4s and Ga 4p. A shell may have gaps between its marks, so its centre is a mean and needn't be a level. Weight in a distant band can pull a mark far out, and the centre too.", "Densities of states are of both spins, and are converged to about 5%, except beside narrow peaks and in dips. Those at the Fermi level are averaged over about 0.1 eV, so beside a steep edge they take in its tail.", "The rest of the states lies in shells that aren't named, such as most elements' outer s, or in no orbital, as between the atoms. Most metals' empty p shells aren't projected on, so their neighbours' counts and shares take in part of that weight."], "values": {"filled_shells": {"Pd 4d": {"electrons_per_atom": 9.4, "centre_eV": -3.28, "lower_mark_eV": -4.1, "upper_mark_eV": -2.3}, "Ga 4s": {"electrons_per_atom": 1.3, "centre_eV": -6.53, "lower_mark_eV": -7.8, "upper_mark_eV": -1.8}, "Ga 4p": {"electrons_per_atom": 2.6, "centre_eV": -2.41, "lower_mark_eV": -4.2, "upper_mark_eV": -0.3}}, "states_at_the_fermi_level_per_eV_per_atom": 0.34, "mean_states_per_eV_per_atom_in_ranges_from_the_fermi_level": {"−1.5 to 0 eV": 0.3, "−0.3 to 0 eV": 0.36, "0 to 0.3 eV": 0.33, "0 to 1.5 eV": 0.29}, "shares_at_the_fermi_level_percent": {"Ga 4p": 60, "Pd 4d": 18, "Ga 4s": 5, "the rest": 17}, "states_at_the_fermi_level_per_eV_per_atom_of_its_element": {"Pd 4d": 0.25, "Ga 4s": 0.066, "Ga 4p": 0.82}}, "structure": {"cell": {"a": 6.045}, "sites": [["Li", "4a", 0, 0, 0], ["Li", "4c", 0.25, 0.25, 0.25], ["Pd", "4b", 0.5, 0.5, 0.5], ["Ga", "4d", 0.75, 0.75, 0.75]], "relaxed_in": "r²SCAN", "starting_structure": "a calculated one from the Materials Project"}, "ground_state": {"method": "r²SCAN", "program": "our DFT code", "energy_above_hull_meV_per_atom": 0, "magnetic_order": "none"}, "notes_on_the_results": {"notes": ["Within 1.5 eV of the Fermi level the density of states, per eV and atom and averaged over about 0.1 eV, is highest (0.36) at −0.25 eV. Within 1.5 eV of the Fermi level it is lowest (0.17) at the lower end of that range."]}, "run_times": {"this_property": ["Our DFT code, r²SCAN single point with density of states (4 atoms, 10×10×10 k-mesh, 19×19×19 k-mesh for the density of states): 13 s on 4 vCPUs (AMD EPYC)."]}}